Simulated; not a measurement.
{"formula": "C14H34B18CoOS4", "space_group": "P1", "property": "magnetic ordering temperature, exchange couplings and magnons", "method": {"name": "r²SCAN linear response, with a classical Monte Carlo", "program": "The DFT code and UppASD 6.0.2", "known_error": "Our tests had too few crystals with such spins to give its error."}, "notes": ["These values belong to the calculated collinear order, which may well not be the real one, and another order would have others.", "The spins are turned slightly, with all the electrons free to relax, and the energy is mapped on E = −Σ J e·e over pairs of unit vectors, so a positive J favours parallel spins.", "The response is on a k-mesh of 60 points, with 732 empty bands and a smearing of 0.05 eV.", "The Curie–Weiss temperature is much rougher than an ordering temperature, and can have the wrong sign where couplings compete.", "An element's sites are numbered as they come in the structure.", "The remaining notes are on the crystal's structure and ground state.", "r²SCAN+rVV10 can choose the wrong magnetic order, or give one to a crystal that really has none."], "caution": "Some of these results are doubtful; see the notes after them.", "values": {"curie_temperature_K": null}, "structure": {"cell": {"a": 6.908, "b": 9.574, "c": 10.955, "alpha": 73.13, "beta": 84.73, "gamma": 76.43}, "sites": [["Co", "1a", -0.0021, -0.0002, 0.0018], ["H", "1a", 0.0238, 0.2077, 0.2909], ["H", "1a", 0.0646, 0.3073, 0.639], ["H", "1a", 0.1079, 0.6076, 0.6002], ["H", "1a", 0.1464, 0.6942, 0.1027], ["H", "1a", 0.1613, 0.8875, 0.4674], ["H", "1a", 0.1726, 0.1859, 0.0516], ["H", "1a", 0.2357, 0.8285, 0.883], ["H", "1a", 0.2853, 0.9946, 0.6444], ["H", "1a", 0.243, 0.3062, 0.4447], ["H", "1a", 0.2725, 0.1025, 0.847], ["H", "1a", 0.2872, 0.4423, 0.6008], ["H", "1a", 0.3239, 0.6173, 0.5022], ["H", "1a", 0.3778, 0.9238, 0.049], ["H", "1a", 0.4093, 0.7128, 0.2851], ["H", "1a", 0.4261, 0.0308, 0.2408], ["H", "1a", 0.3987, 0.1462, 0.4128], ["H", "1a", 0.4887, 0.2416, 0.5031], ["H", "1a", 0.5141, 0.7645, 0.4895], ["H", "1a", 0.5583, 0.1117, 0.0524], ["H", "1a", 0.6212, 0.8482, 0.5824], ["H", "1a", 0.5762, 0.9821, 0.7461], ["H", "1a", 0.6192, 0.3033, 0.7019], ["H", "1a", 0.677, 0.3899, 0.4876], ["H", "1a", 0.7069, 0.8625, 0.1626], ["H", "1a", 0.7263, 0.5593, 0.384], ["H", "1a", 0.7572, 0.6836, 0.5485], ["H", "1a", 0.7348, 0.9912, 0.3753], ["H", "1a", 0.7516, 0.2036, 0.1143], ["H", "1a", 0.8399, 0.7772, 0.96], ["H", "1a", 0.8542, 0.1128, 0.5342], ["H", "1a", 0.8922, 0.3875, 0.3877], ["H", "1a", 0.9118, 0.3082, 0.8908], ["H", "1a", 0.9803, 0.6775, 0.3715], ["H", "1a", 0.9962, 0.7924, 0.7089], ["B", "1a", 0.0141, 0.7909, 0.3018], ["B", "1a", 0.0023, 0.2024, 0.701], ["B", "1a", 0.0379, 0.0953, 0.262], ["B", "1a", 0.1001, 0.8008, 0.1426], ["B", "1a", 0.1211, 0.911, 0.359], ["B", "1a", 0.1319, 0.0219, 0.6994], ["B", "1a", 0.2617, 0.807, 0.2584], ["B", "1a", 0.2763, 0.9931, 0.2357], ["B", "1a", 0.7257, 0.011, 0.7684], ["B", "1a", 0.7283, 0.0823, 0.903], ["B", "1a", 0.7512, 0.1984, 0.7421], ["B", "1a", 0.8556, 0.9007, 0.1723], ["B", "1a", 0.8729, 0.9712, 0.3043], ["B", "1a", 0.8701, 0.8955, 0.901], ["B", "1a", 0.8743, 0.0912, 0.1472], ["B", "1a", 0.8853, 0.0885, 0.6441], ["B", "1a", 0.9109, 0.1992, 0.8594], ["B", "1a", 0.9623, 0.9037, 0.7419], ["C", "1a", 0.1046, 0.9165, 0.8533], ["C", "1a", 0.1192, 0.0908, 0.1128], ["C", "1a", 0.1275, 0.0867, 0.8305], ["C", "1a", 0.2454, 0.9274, 0.1105], ["C", "1a", 0.2676, 0.5606, 0.5948], ["C", "1a", 0.374, 0.5773, 0.7], ["C", "1a", 0.3968, 0.2568, 0.4227], ["C", "1a", 0.4734, 0.3514, 0.3031], ["C", "1a", 0.4826, 0.5272, 0.9303], ["C", "1a", 0.5046, 0.4785, 0.0617], ["C", "1a", 0.5224, 0.6514, 0.6894], ["C", "1a", 0.6078, 0.7414, 0.5709], ["C", "1a", 0.6211, 0.4264, 0.2906], ["C", "1a", 0.7348, 0.4412, 0.3936], ["O", "1a", 0.5417, 0.1159, 0.965], ["S", "1a", 0.3079, 0.4844, 0.8536], ["S", "1a", 0.3598, 0.3687, 0.1626], ["S", "1a", 0.6277, 0.6387, 0.8311], ["S", "1a", 0.68, 0.523, 0.1365]], "relaxed_in": "r²SCAN+rVV10", "starting_structure": "a measured one from the Crystallography Open Database"}, "ground_state": {"method": "r²SCAN+rVV10", "program": "dft", "energy_above_hull_meV_per_atom": 202, "magnetic_order": "ferromagnetic", "kind_of_order_is_decided_in_this_method": false}, "notes_on_the_results": {"notes": ["None of the figures below is given as a value, since its spins lie on molecules or small clusters, whose atoms turn together, and the model takes each atom for a spin of its own.", "In this calculation it is an insulator, with a gap of 0.31 eV. That is judged on a k-mesh, between whose points so narrow a gap may close. Its spins are C9 0.19, C10 0.21, S1 0.16, S2 0.14, S3 0.15 and S4 0.15 μB, with what they induce around them.", "The chief couplings in meV, each with the first atom's number of such neighbours: C9–C10 +2.20 (1 at 1.39 Å); C10–S2 +2.25 (1 at 1.72 Å); C9–S1 +2.35 (1 at 1.72 Å); C10–S4 +2.52 (1 at 1.72 Å); C9–S3 +1.99 (1 at 1.72 Å); C10–S3 +5.99 (1 at 2.73 Å); C9–S4 +5.69 (1 at 2.73 Å); C9–S2 +5.41 (1 at 2.73 Å); C10–S1 +6.53 (1 at 2.74 Å); S3–S4 +5.07 (1 at 3.23 Å); S1–S2 +5.22 (1 at 3.27 Å); C10–C10 −0.26 (2 at 6.91 Å). They are chosen by strength, number and nearness, and the strongest left out is S1–S4 +5.55 (1 at 4.35 Å).", "All of one atom's couplings add up to: C9 +15.5, C10 +17.1, S1 +22.0, S2 +20.1, S3 +20.4, S4 +21.1 meV. The model fades them out between 7 and 14 Å, and each sum is of the faded ones, though the chief couplings are given whole. Couplings that aren't listed change these sums markedly.", "Cooled in UppASD, the model ends in a spiral or canted state, 1.8 meV per spin below this order. That gain is 15.7% of the cooled state's energy. In that state the C10–C10 pairs at 6.91 Å that are parallel in this order have a mean cosine of −1.00, and the C9–C10 pairs at 7.22 Å that are parallel in this order have a mean cosine of −1.00.", "In a classical Monte Carlo (UppASD) the cooled state orders at 3.3 K, against 89 K in mean field. That state isn't the collinear order that was calculated. Its couplings of over a twentieth of the strongest join the spins only into small groups. The Monte Carlo's figure then rests on what little holds the order together, and on the shape of the sample that was simulated, so it isn't given as a value. Whether and where the real crystal orders would also depend on quantum fluctuations and on the anisotropy, which is left out. The Curie–Weiss temperature is +71 K for these classical spins.", "In our tests this response put near neighbours' couplings up to about 4 meV too far in favour of the order that it started from. With couplings as weak as these, that can decide whether the order is stable, and raise its temperature and its magnons' energies and speeds.", "With the same couplings, quantum spins that all had one S would have mean-field and Curie–Weiss temperatures (S + 1)/S times as large as these classical ones. But the model's moments differ in size, and if the real spins do too, no such factor holds.", "The remaining notes are on the crystal's structure and ground state.", "Its volume ends 6% smaller than in the measured structure from which it began. The calculation leaves out thermal and zero-point expansion.", "In r²SCAN+rVV10, a gap as narrow as this crystal's is often half the real one, or less."]}, "run_times": {"this_property": ["r²SCAN single point (72 atoms, 24 k-points, spin-polarised, light settings): 30 s on 16 vCPUs (AMD EPYC).", "r²SCAN single point with exchange couplings (72 atoms, 60 k-points, spin-polarised): 39 min on 32 vCPUs (Intel Xeon).", "UppASD, classical Heisenberg Monte Carlo temperature scan with the model's ground state (6 spins and 320 couplings per cell, supercells of some thousands of spins): 37 s on 16 vCPUs (AMD EPYC).", "Together these used 21 vCPU-hours."]}}